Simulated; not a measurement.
{"title": "H* + H* → H₂(g), at the two atoms of one dimer (Si–H and Si–H) on Si(001)-2×1, calculated in a cell of four dimers", "sort": "recombinative desorption", "process": "epitaxy on Si from the vapour, or its doping, pretreatment or contamination", "equation": "H* + H* → H₂(g)", "surface": "Si(001)-2×1, calculated in a cell of four dimers: rows of dimers, four to a cell. It is clean but for the reacting site. The site is the two atoms of one dimer (Si and Si), which each bear H. In the equation, * marks a group on the surface.", "series": [{"series": "recombinative desorption, as the face changes (reaction: H* + H* → H₂(g); crystal: Si; cover of the other sites: none)", "what_changes": "the face", "here": "(001)-2×1 in a cell of four dimers, at the two atoms of one dimer (Si–H and Si–H)"}, {"series": "recombinative desorption, as the reaction changes (crystal: Si; face: (001)-2×1 in a cell of four dimers; cover of the other sites: none; site: the two atoms of one dimer)", "what_changes": "the reaction", "here": "H* + H* → H₂(g), at the two atoms of one dimer (Si–H and Si–H)"}, {"series": "recombinative desorption, as the cover of the other sites changes (reaction: H* + H* → H₂(g); crystal: Si; face: (001)-2×1 in a cell of four dimers; at the two atoms of one dimer (Si–H and Si–H))", "what_changes": "the cover of the other sites", "here": "none"}, {"series": "recombinative desorption, as the site changes (reaction: H* + H* → H₂(g); crystal: Si; face: (001)-2×1 in a cell of four dimers; cover of the other sites: none)", "what_changes": "the site", "here": "at the two atoms of one dimer (Si–H and Si–H)"}], "method": {"slab": "The slab has 7 atomic layers, and was built at the bulk's r²SCAN+rVV10 lattice constants. Its lowest two layers are held, as is the underside's ending of H. The top's reconstruction and cover were chosen, and weren't tested against others. For this record DFT relaxed all but the 32 held atoms of the slab's 74 (Si₅₆H₁₈), in a periodic cell of 10.87 by 10.87 Å at 90° (1.18 nm²) that is 25 Å high.", "dft": "Plane-wave PAW DFT in our DFT code, with a cutoff of 510 eV (around which the plane waves fade out), a 2×2 mesh of k-points shifted from Γ by 0.5 and 0.5 of a step, Gaussian smearing of 0.02 eV and a dipole correction. Each gas is one molecule in a box, at the same cutoff. Structures were converged on r²SCAN+rVV10's own forces, to 0.03 eV/Å unless a doubt says otherwise, by our optimiser, in which a learned potential only chooses the next point. Each energy is then a single point with a search for lower electronic states, magnetic ones included. The values in HSE06-D3(BJ), rev-vdW-DF2 and RPBE are such single points on r²SCAN+rVV10's structures, and not those methods' own minima or saddles. RPBE has no dispersion term, so can put a state that dispersion binds, as it does a large adsorbed molecule, far too high.", "search": "Paths were searched with the potential PET-MAD (PET-MAD-S 1.6, learned from r²SCAN without spin), with D3(BJ) added. From 3 choices of reacting atoms it relaxed 95 poses with the bonds half made, tried to climb from 2 of them to saddles, and drove the bonds from 10 other starts, and found 12 paths, repeats included. 3 of the lowest paths were then tried in DFT. The record gives one that runs downhill from the gas if there is one, and otherwise the lowest, preferring those without side reactions. Each saddle has a negative curvature in DFT, and was followed down on both sides. A lower path, or another reaction altogether, may exist.", "zero_point_terms": "They are harmonic, from the vibrations of 8 atoms at and around the reacting bonds, with all the others held. Each is for r²SCAN+rVV10's own states, and needn't suit a method whose value is between others."}, "known_errors": ["This sort of step missed our check against measurements. Against 6 measured barriers to the desorption of H₂ from Si, Ge and diamond, and of HCl and HBr from Ge, with zero-point terms added and the lowest of our mechanisms for each, r²SCAN+rVV10 was off by 0.33 eV on average (15% of their mean size), and too high in 4. On the same structures the error was 0.34 eV (15%) in HSE06-D3(BJ), 0.43 eV (19%) in rev-vdW-DF2, 0.49 eV (21%) in RPBE. Of 8 differences over 0.3 eV between those cases, r²SCAN+rVV10 had the right sign in 8, and was off by 0.63 eV (39%) on average. Most of the references rest on desorption peaks with an assumed prefactor, and are uncertain by about 15%. The largest misses, on diamond, are each for one mechanism. ", "In 94 random steps of this kind, a second search with two to four times the tries found a path more than 0.1 eV lower, or one with no barrier, in 6, where barriers averaged 1.0 eV. Six slower ones hadn't ended, and neither search can find a mechanism that wasn't among its routes.", "On our structures, mostly of non-metals, VASP's single points repeated 133 of r²SCAN+rVV10's barriers to 0.008 eV on average (1% of their mean size), and 159 reaction energies to 0.012 eV (1%). A finer k-mesh moved such values by under 0.01 eV on average (under 1%), and by 0.17 eV at most.", "Energies are electronic ones, extrapolated to no smearing, with no zero-point, thermal or entropy terms and no spin–orbit coupling. They hold for this slab and coverage, and the slab's size wasn't varied for this case."], "reacting_bonds": {"site_and_mechanism": "the two groups join and leave", "bonds_to_form": ["H73–H74"], "bonds_to_break": ["Si6–H73", "Si8–H74"], "pairs_that_the_search_drew_together": ["Si8–H73"]}, "outcome": "One saddle was found on the path.", "values": [{"quantity": "barrier", "definition": "The energy of the saddle less that of the surface before the step.", "eV": {"r²SCAN+rVV10": 2.47, "HSE06-D3(BJ)": 2.44, "rev-vdW-DF2": 2.32, "RPBE": 2.32}, "agreement": "The slab's 3 methods with dispersion span 0.15 eV, or 6% of r²SCAN+rVV10's value.", "zero_point_term_to_add_eV": {"r²SCAN+rVV10": -0.1}}, {"quantity": "reverse barrier", "definition": "The energy of the saddle less that of the path's end.", "eV": {"r²SCAN+rVV10": 0.44, "HSE06-D3(BJ)": 0.49, "rev-vdW-DF2": 0.56, "RPBE": 0.62}, "agreement": "The slab's 3 methods with dispersion span 0.12 eV, or 27% of r²SCAN+rVV10's value.", "zero_point_term_to_add_eV": {"r²SCAN+rVV10": 0.01}}, {"quantity": "reaction energy", "definition": "The energy of the products apart less that of the surface before the step. It's negative where the step releases energy. The surface after is the lowest of 3 relaxed forms.", "eV": {"r²SCAN+rVV10": 2.1, "HSE06-D3(BJ)": 2.05, "rev-vdW-DF2": 1.83, "RPBE": 1.68}, "agreement": "The slab's 3 methods with dispersion agree on the sign, and span 0.27 eV, or 13% of r²SCAN+rVV10's value. RPBE, without dispersion, has the same sign as r²SCAN+rVV10.", "zero_point_term_to_add_eV": {"r²SCAN+rVV10": -0.16}}, {"quantity": "reaction energy before anything leaves", "definition": "The energy of the path's end less that of the surface before the step.", "eV": {"r²SCAN+rVV10": 2.04, "HSE06-D3(BJ)": 1.95, "rev-vdW-DF2": 1.76, "RPBE": 1.7}, "agreement": "The slab's 3 methods with dispersion agree on the sign, and span 0.28 eV, or 14% of r²SCAN+rVV10's value. RPBE, without dispersion, has the same sign as r²SCAN+rVV10.", "zero_point_term_to_add_eV": {"r²SCAN+rVV10": -0.12}}, {"quantity": "desorption energy of what leaves", "definition": "The energy of the products apart less that of the path's end. It includes the surface's relaxation afterwards, and no barrier to it was searched for.", "eV": {"r²SCAN+rVV10": 0.06, "HSE06-D3(BJ)": 0.1, "rev-vdW-DF2": 0.07, "RPBE": -0.02}, "agreement": "The slab's 3 methods with dispersion agree on the sign, and span 0.04 eV.", "zero_point_term_to_add_eV": {"r²SCAN+rVV10": -0.05}}], "rate_constants": {"about": "log₁₀ of rates in s⁻¹ over one saddle at one site, by harmonic transition-state theory. Each takes its method's energies, and r²SCAN+rVV10's quantum vibrations of the atoms that the zero-point terms cover, with those under 50 cm⁻¹ raised to that. The spread is that of the methods with dispersion. It isn't the whole error, since tunnelling, other paths, anharmonic motion and the other atoms' entropy are left out. None is given where a barrier is too low for the theory, or from a molecule that the method binds by under 3kT. They haven't been checked against measurements, and aren't rates of growth or etching.", "tables": [{"of": "From the surface before the step over the saddle.", "rates": [{"celsius": 400, "log10_per_second": {"r²SCAN+rVV10": -4.5, "HSE06-D3(BJ)": -4.2, "rev-vdW-DF2": -3.3, "RPBE": -3.4}, "spread_in_decades": 1.2}, {"celsius": 600, "log10_per_second": {"r²SCAN+rVV10": -0.4, "HSE06-D3(BJ)": -0.2, "rev-vdW-DF2": 0.5, "RPBE": 0.5}, "spread_in_decades": 0.9}, {"celsius": 800, "log10_per_second": {"r²SCAN+rVV10": 2.2, "HSE06-D3(BJ)": 2.4, "rev-vdW-DF2": 3.0, "RPBE": 2.9}, "spread_in_decades": 0.8}, {"celsius": 1000, "log10_per_second": {"r²SCAN+rVV10": 4.0, "HSE06-D3(BJ)": 4.2, "rev-vdW-DF2": 4.6, "RPBE": 4.6}, "spread_in_decades": 0.6}]}]}, "notes": ["HSE06-D3(BJ)'s values are less sure, since the program warned of the surface before the step, the saddle, the path's end and the surface after the step (dispersion reference change)."], "states": {"about": "All of these are r²SCAN+rVV10's, unless a key names another method. An atom's number is its place in the cell, and a bonded neighbour is any atom within about 1.3 times the sum of the covalent radii, which at a saddle can be a mere contact. Energies count from the surface before the step, with any arriving gas far away. An imaginary wavenumber is from DFT's curvature along a direction that the optimiser's model gave, so its size is a lower limit. Stiff vibrations are the harmonic ones above 1300 cm⁻¹, of the atoms around the reacting bonds alone. Bader's charges are left out where their basins were doubtful, and on a slab with covalent bonds between like atoms, where their signs can mislead. Löwdin's are on another scale, and are too positive by the electrons that their orbitals miss, as their mean shows. A slab's gap and edges are those of the whole thin slab at its k-points, surface states and underside included, so they aren't the material's own. Those points omit Γ, so they can overstate even the slab's gap, and serve only to compare states. Where a molecule has no bound empty level, its LUMO is a state of its box. The dipole is the whole cell's, and is positive where its positive end is on top.", "in_order": [{"state": "the surface before the step", "is": "a minimum", "energy_eV": 0.0, "lengths_Å": {"H73–H74": 3.48, "Si6–H73": 1.49, "Si8–H74": 1.49, "Si8–H73": 3.29}, "stiff_vibrations_per_cm": [2162, 2171], "bonded_neighbours_Å": {"Si6": "H73 1.49, Si13 2.36, Si12 2.36, Si8 2.40", "Si8": "H74 1.49, Si16 2.36, Si14 2.36, Si6 2.40", "H73": "Si6 1.49", "H74": "Si8 1.49"}, "loewdin_charges_e": {"Si6": 0.18, "Si8": 0.15, "H73": -0.04, "H74": -0.04, "mean of all atoms": 0.04}, "gap_eV": {"r²SCAN+rVV10": 0.62, "HSE06-D3(BJ)": 0.98}, "band_edges_from_the_vacuum_eV": {"r²SCAN+rVV10": {"highest_filled": -5.27, "lowest_empty": -4.65}, "HSE06-D3(BJ)": {"highest_filled": -5.43, "lowest_empty": -4.45}}, "dipole_e_Å": -0.1}, {"state": "the path's start", "is": "a minimum", "energy_eV": 0.0, "lengths_Å": {"H73–H74": 3.47, "Si6–H73": 1.49, "Si8–H74": 1.49, "Si8–H73": 3.28}}, {"state": "the saddle", "is": "a saddle", "energy_eV": 2.47, "lengths_Å": {"H73–H74": 0.99, "Si6–H73": 2.04, "Si8–H74": 1.67, "Si8–H73": 1.74}, "angles_deg": {"Si6–H73–H74": 150, "Si8–H74–H73": 77}, "imaginary_wavenumber_per_cm": 887, "stiff_vibrations_per_cm": [1415, 1819], "bonded_neighbours_Å": {"Si6": "Si13 2.38, Si12 2.38, Si8 2.44", "Si8": "H74 1.67, H73 1.74, Si14 2.35, Si16 2.35, Si6 2.44", "H73": "H74 0.99, Si8 1.74", "H74": "H73 0.99, Si8 1.67"}, "loewdin_charges_e": {"Si6": -0.17, "Si8": 0.24, "H73": 0.15, "H74": 0.05, "mean of all atoms": 0.04}, "gap_eV": {"r²SCAN+rVV10": 0.62, "HSE06-D3(BJ)": 0.98}, "dipole_e_Å": -0.07}, {"state": "the path's end", "is": "a minimum", "energy_eV": 2.04, "lengths_Å": {"H73–H74": 0.75, "Si6–H73": 3.92, "Si8–H74": 3.07, "Si8–H73": 3.0}, "stiff_vibrations_per_cm": [4364], "bonded_neighbours_Å": {"Si6": "Si8 2.35, Si13 2.39, Si12 2.39", "Si8": "Si16 2.33, Si14 2.33, Si6 2.35", "H73": "H74 0.75", "H74": "H73 0.75"}, "loewdin_charges_e": {"Si6": -0.13, "Si8": 0.25, "H73": 0.04, "H74": 0.04, "mean of all atoms": 0.04}, "gap_eV": {"r²SCAN+rVV10": 0.47, "HSE06-D3(BJ)": 0.82}, "dipole_e_Å": -0.13}, {"state": "the surface after the step", "is": "a minimum", "bonded_neighbours_Å": {"Si6": "Si12 2.33, Si13 2.33, Si8 2.34", "Si8": "Si6 2.34, Si16 2.39, Si14 2.39"}, "loewdin_charges_e": {"Si6": 0.24, "Si8": -0.12, "mean of all atoms": 0.04}, "gap_eV": {"r²SCAN+rVV10": 0.44, "HSE06-D3(BJ)": 0.8}, "band_edges_from_the_vacuum_eV": {"r²SCAN+rVV10": {"highest_filled": -5.34, "lowest_empty": -4.9}, "HSE06-D3(BJ)": {"highest_filled": -5.5, "lowest_empty": -4.7}}, "dipole_e_Å": -0.16}, {"state": "the leaving gas", "is": "a molecule of H₂", "lengths_Å": {"H73–H74": 0.74}, "stiff_vibrations_per_cm": [4427], "bonded_neighbours_Å": {"H73": "H74 0.74", "H74": "H73 0.74"}, "loewdin_charges_e": {"H73": 0.04, "H74": 0.04, "mean of all atoms": 0.04}, "homo_lumo_gap_eV": {"r²SCAN+rVV10": 10.91, "HSE06-D3(BJ)": 11.48}}]}, "structures": {"about": "Positions in Å of the reacting groups and the atoms that hold them, with the vacuum along +z. The slab is periodic in its plane, so two bonded atoms may be printed a cell apart. The minima and saddles are r²SCAN+rVV10's.", "the path's start": "Si6 6.00 6.00 15.00; Si8 7.69 7.69 14.98; Si12 6.85 4.18 13.76; Si13 4.18 6.85 13.76; Si14 9.47 6.68 13.80; Si16 6.68 9.47 13.80; H73 5.60 5.60 16.38; H74 8.05 8.05 16.38", "the saddle": "Si6 5.89 5.89 15.21; Si8 7.57 7.57 14.66; Si12 6.82 4.22 13.79; Si13 4.22 6.82 13.79; Si14 9.52 6.61 13.77; Si16 6.61 9.52 13.77; H73 7.12 7.12 16.27; H74 7.82 7.82 16.28", "the path's end": "Si6 5.88 5.88 15.27; Si8 7.45 7.46 14.54; Si12 6.79 4.23 13.80; Si13 4.23 6.79 13.80; Si14 9.51 6.64 13.80; Si16 6.65 9.51 13.79; H73 8.13 8.35 17.32; H74 8.62 8.82 17.02"}, "run_times": ["relaxations with the learned potential PET-MAD and D3(BJ) (74 atoms): 36 s on 8 vCPUs (AMD EPYC).", "r²SCAN+rVV10 relaxation in our DFT code, with the learned potential PET-MAD choosing the steps, 6 runs (72 to 74 atoms): 29 to 73 s each on 16 vCPUs (AMD EPYC, Intel Xeon).", "r²SCAN+rVV10 single point in our DFT code, with a search for lower electronic states, 10 runs (72 to 74 atoms): 57 to 199 s each on 16 vCPUs (AMD EPYC, Intel Xeon).", "search for the step's paths with the learned potential PET-MAD and D3(BJ) (74 atoms): 1,211 s on 16 vCPUs (AMD EPYC).", "r²SCAN+rVV10 search for saddles and their ends in our DFT code, with the learned potential PET-MAD choosing the steps (74 atoms): 1,274 s on 16 vCPUs (AMD EPYC).", "r²SCAN+rVV10 relaxation of a molecule in our DFT code, with the learned potential PET-MAD choosing the steps (2 atoms): 20 s on 8 vCPUs (AMD EPYC).", "r²SCAN+rVV10 single point of a molecule in our DFT code, with a search for lower electronic states (2 atoms): 21 s on 8 vCPUs (AMD EPYC).", "rev-vdW-DF2 single point of a molecule in our DFT code, with a search for lower electronic states (2 atoms): 19 s on 8 vCPUs (Intel Xeon).", "RPBE single point of a molecule in our DFT code, with a search for lower electronic states (2 atoms): 7 s on 8 vCPUs (Intel Xeon).", "HSE06-D3(BJ) single point of a molecule in our DFT code, with a search for lower electronic states (2 atoms): 10 s on 8 vCPUs (Intel Xeon).", "rev-vdW-DF2 single point in our DFT code, with a search for lower electronic states (74 atoms): 50 s on 16 vCPUs (AMD EPYC).", "RPBE single point in our DFT code, with a search for lower electronic states (74 atoms): 53 s on 16 vCPUs (AMD EPYC).", "HSE06-D3(BJ) single point in our DFT code, with a search for lower electronic states (74 atoms): 12 s on one H200.", "rev-vdW-DF2 single points on 3 structures in our DFT code, with a search for lower electronic states (74 atoms): 170 s on 16 vCPUs (AMD EPYC).", "RPBE single points on 3 structures in our DFT code, with a search for lower electronic states (74 atoms): 107 s on 16 vCPUs (AMD EPYC).", "HSE06-D3(BJ) single points on 3 structures in our DFT code, with a search for lower electronic states (74 atoms): 41 s on one H200.", "r²SCAN+rVV10 force constants by finite differences in our DFT code, 4 runs (72 to 74 atoms): 169 to 344 s each on 16 vCPUs (AMD EPYC).", "r²SCAN+rVV10 force constants by finite differences in our DFT code (2 atoms): 30 s on 8 vCPUs (Intel Xeon)."]}